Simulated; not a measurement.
{"formula": "Sc2Rh5Si", "space_group": "Pbam", "property": "optical response and colour of a metal", "method": {"name": "r²SCAN", "program": "dft", "known_error": "In our tests on 21 metals, its reflectance near 633 nm missed the measured one by 4 percentage points in the median, but by 19 to 28 in copper, TiN and AuAl₂, and in an earlier test by 38 in VN."}, "notes": ["The spectrum is that of independent particles, without local fields or spin–orbit coupling. The free electrons' damping isn't calculated, but taken as 0.1 eV. The transitions between bands are smeared by 0.1 eV, and their lifetimes, which would smooth peaks and dips, are left out.", "A reflectance is a flat surface's at normal incidence, and the colour is that of its mirror reflection in daylight. They and ε are means over polarisations. The film is free-standing and has that mean ε, and the sunlight is AM1.5G. The sphere is far smaller than the wavelength, and a value for a range is a mean over photon energy.", "The lowest plasmon is taken as the first energy at which ε₁ rises through zero with an ε₂ under 2, or under 5 if that zero is sharp. The strongest peak of energy loss can lie far higher. Over 8 eV ε₁ often grazes zero, so the plasmon can be many eV wide, and another zero could have counted. Its energy hasn't been tested against measurement."], "values": {"unscreened_plasma_energy_of_free_electrons_eV": 3.32, "least_unscreened_plasma_energy_over_polarisations_eV": 2.72, "polarisation_of_plasmon_and_onset": "along a", "lowest_plasmon_eV": 11.34, "interband_onset_eV": null, "reflectance_percent": {"450 nm": 56, "550 nm": 53, "633 nm": 51, "650 nm": 50}, "permittivity_at_633_nm": {"ε1": 9.7, "ε2": 22}, "interband_ε2": {"0.5 eV": 83, "0.75 eV": 59, "1 eV": 37, "1.25 eV": 19, "1.5 eV": 15, "2 eV": 22, "3 eV": 18, "5 eV": 12}, "colour_CIELAB": {"L*": 78, "a*": -1, "b*": -2, "C*": 3}, "sunlight_absorbed_by_an_opaque_piece_percent": 43, "daylight_through_a_10_nm_film_percent": 18, "width_of_hyperbolic_range_eV": 0.0, "absorption_of_a_small_sphere_in_water_um2_per_um3": {"400 to 700 nm": 11, "700 to 1350 nm": 6.0}, "mean_interband_ε2_from_800_to_2500_nm": 40}, "structure": {"cell": {"a": 5.423, "b": 10.603, "c": 4.032}, "sites": [["Sc", "4g", 0.1678, 0.1403, 0], ["Rh", "2b", 0, 0, 0.5], ["Rh", "4g", 0.1734, 0.3969, 0], ["Rh", "4h", 0.0808, 0.7384, 0.5], ["Si", "2d", 0, 0.5, 0.5]], "relaxed_in": "r²SCAN", "starting_structure": "a calculated one from the Alexandria database"}, "ground_state": {"method": "r²SCAN", "program": "dft", "energy_above_hull_meV_per_atom": 0, "magnetic_order": "none"}, "notes_on_the_results": {"notes": ["The free electrons' plasma energy is 3.32 eV (3.7 along a, 2.7 along b and 3.5 along c). The plasmon is given for light polarised along a, where the crystal conducts best. That polarisation's ε₁ first rises through zero at 1.39 eV, but with an ε₂ of 16 that is too damped to count as a plasmon. The lowest zero that is sharp, or has little loss, is the plasmon at 11.34 eV.", "Up to 8 eV, the mean ε₂ of the transitions between bands has a local peak of 24 at 2.4 eV. For light polarised along a, the ε₂ of the transitions between bands is already over 1 at 0.3 eV, the lowest energy that is looked at, so no onset is given. A clear window, in which it stays under 1 just above the plasmon, is looked for only where the plasmon lies under 5 eV.", "At 633 nm, depending on the polarisation, it reflects 51% along a, 52% along b and 48% along c, a contrast of 4 points.", "Between 0.5 and 5 eV, a small sphere of it in water absorbs with its most prominent peak at 1.38 eV, where its cross-section for each volume is 9.1 μm² per μm³ and ε is 0.15 + 15i for the polarisation that absorbs most. By 5 eV that cross-section has risen further, to 46. The sphere's plasmon needs ε₁ near −3.5 and a small ε₂.", "From 2.51 eV to 3.51 eV, ε₁ is negative for one polarisation and positive for another, and that is the widest of several such stretches. But to count as hyperbolic it has to be larger in size than ε₂ in both, and no such range is 0.05 eV wide. Within that stretch it comes nearest at 2.71 eV, where ε is −3.5 + 22i along a, 3.5 + 22i along b and 1.4 + 23i along c."]}, "run_times": {"this_property": ["r²SCAN single point with independent-particle optics (16 atoms, 252 k-points, 126-point k-mesh for the optics, 256 bands, k·p interpolation between the k-points): 3.3 min on 4 vCPUs (AMD EPYC)."]}}